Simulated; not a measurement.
{"formula": "Ca2ZnWO6", "space_group": "C2/m", "property": "infrared spectrum", "method": {"name": "r²SCAN, from the harmonic vibrations at Γ and the Born charges", "program": "dft", "known_error": "In our tests of r²SCAN on 200 measured infrared and Raman lines of 41 crystals, half of the frequencies were within 1.6% and nine in ten within 7%, soft ones worst, but no intensity was compared with a measurement."}, "notes": ["By symmetry, the optical modes are 7Ag + 5Bg, seen in Raman spectra alone; and 6Au + 9Bu, seen in infrared spectra alone.", "Only a few kinds of bond are examined in naming a mode's motion, so it may also stretch others.", "The lines are at their harmonic, transverse frequencies. Stability away from Γ wasn't calculated. Intensities are areas, averaged over directions and for a mole of the formula as it's written. A relative one has the largest as 100, and is null where symmetry forbids the line. Brackets give the direction of the field that is absorbed. Only the main shares of the kinetic energy are given.", "The values leave out spin–orbit coupling.", "The remaining notes are on the crystal's structure and ground state.", "In a wide-gap oxide of Ti, V, Nb, Ta, Mo or W, the gap in r²SCAN is typically 0 to 15% below the measured edge of absorption, by our tests.", "With spin–orbit coupling a gap in r²SCAN is usually too narrow, so it needn't be nearer the real one than the gap without."], "caution": "Some of these results are doubtful; see the notes after them.", "values": {"infrared_active_lines": 15, "strongest_line_cm-1": 324, "its_intensity_km_per_mol": 1401, "total_intensity_km_per_mol": 10747, "highest_polar_longitudinal_frequency_cm-1": 777, "lines": [{"frequency_cm-1": 66, "symmetry": "Au (∥ b)", "relative_intensity": 51, "raman_active": false, "kinetic_energy": "O 55%, Ca 41%"}, {"frequency_cm-1": 96, "symmetry": "Bg", "relative_intensity": null, "raman_active": true, "kinetic_energy": "O 65%, Ca 35%"}, {"frequency_cm-1": 118, "symmetry": "Bg", "relative_intensity": null, "raman_active": true, "kinetic_energy": "O 98%"}, {"frequency_cm-1": 141, "symmetry": "Bu (⊥ b)", "relative_intensity": 54, "raman_active": false, "kinetic_energy": "Zn 76%, O 20%"}, {"frequency_cm-1": 185, "symmetry": "Au (∥ b)", "relative_intensity": 26, "raman_active": false, "kinetic_energy": "Zn 65%, O 20%"}, {"frequency_cm-1": 185, "symmetry": "Bu (⊥ b)", "relative_intensity": 43, "raman_active": false, "kinetic_energy": "Ca 73%"}, {"frequency_cm-1": 200, "symmetry": "Bu (⊥ b)", "relative_intensity": 15, "raman_active": false, "kinetic_energy": "Zn 63%, Ca 18%"}, {"frequency_cm-1": 202, "symmetry": "Ag", "relative_intensity": null, "raman_active": true, "kinetic_energy": "Ca 100%"}, {"frequency_cm-1": 207, "symmetry": "Bg", "relative_intensity": null, "raman_active": true, "kinetic_energy": "Ca 62%, O 38%"}, {"frequency_cm-1": 226, "symmetry": "Ag", "relative_intensity": null, "raman_active": true, "kinetic_energy": "Ca 83%, O 17%"}, {"frequency_cm-1": 234, "symmetry": "Bu (⊥ b)", "relative_intensity": 26, "raman_active": false, "kinetic_energy": "Ca 59%, W 24%"}, {"frequency_cm-1": 238, "symmetry": "Au (∥ b)", "relative_intensity": 11, "raman_active": false, "kinetic_energy": "O 58%, Ca 24%"}, {"frequency_cm-1": 271, "symmetry": "Au (∥ b)", "relative_intensity": 9, "raman_active": false, "kinetic_energy": "O 82%"}, {"frequency_cm-1": 287, "symmetry": "Au (∥ b)", "relative_intensity": 60, "raman_active": false, "kinetic_energy": "O 65%, W 31%"}, {"frequency_cm-1": 302, "symmetry": "Bu (⊥ b)", "relative_intensity": 72, "raman_active": false, "kinetic_energy": "O 49%, W 37%"}, {"frequency_cm-1": 309, "symmetry": "Ag", "relative_intensity": null, "raman_active": true, "kinetic_energy": "O 84%, Ca 16%"}, {"frequency_cm-1": 324, "symmetry": "Bu (⊥ b)", "relative_intensity": 100, "raman_active": false, "kinetic_energy": "O 73%, W 20%"}, {"frequency_cm-1": 364, "symmetry": "Bu (⊥ b)", "relative_intensity": 41, "raman_active": false, "kinetic_energy": "O 91%"}, {"frequency_cm-1": 437, "symmetry": "Bg", "relative_intensity": null, "raman_active": true, "kinetic_energy": "O 99%"}, {"frequency_cm-1": 459, "symmetry": "Ag", "relative_intensity": null, "raman_active": true, "kinetic_energy": "O 100%"}, {"frequency_cm-1": 476, "symmetry": "Ag", "relative_intensity": null, "raman_active": true, "kinetic_energy": "O 100%"}, {"frequency_cm-1": 580, "symmetry": "Bg", "relative_intensity": null, "raman_active": true, "kinetic_energy": "O 100%", "motion": "stretches W–O"}, {"frequency_cm-1": 583, "symmetry": "Ag", "relative_intensity": null, "raman_active": true, "kinetic_energy": "O 100%", "motion": "stretches W–O"}, {"frequency_cm-1": 586, "symmetry": "Bu (⊥ b)", "relative_intensity": 88, "raman_active": false, "kinetic_energy": "O 96%", "motion": "stretches W–O"}, {"frequency_cm-1": 596, "symmetry": "Au (∥ b)", "relative_intensity": 96, "raman_active": false, "kinetic_energy": "O 97%", "motion": "stretches W–O"}, {"frequency_cm-1": 641, "symmetry": "Bu (⊥ b)", "relative_intensity": 75, "raman_active": false, "kinetic_energy": "O 98%", "motion": "stretches W–O"}, {"frequency_cm-1": 840, "symmetry": "Ag", "relative_intensity": null, "raman_active": true, "kinetic_energy": "O 100%", "motion": "stretches W–O"}]}, "structure": {"cell": {"a": 9.498, "b": 5.493, "c": 5.497, "beta": 125.02}, "sites": [["Ca", "4i", 0.2499, 0, 0.7313], ["Zn", "2a", 0, 0, 0], ["W", "2d", 0, 0.5, 0.5], ["O", "4i", 0.2648, 0, 0.1642], ["O", "8j", 0.0551, 0.2567, 0.3168]], "relaxed_in": "r²SCAN", "starting_structure": "a calculated one from the Alexandria database"}, "ground_state": {"method": "r²SCAN", "program": "dft", "energy_above_hull_meV_per_atom": 40, "magnetic_order": "none"}, "notes_on_the_results": {"notes": ["The second strongest line, at 596 cm⁻¹, is 96% as strong as the strongest, so a small error could make them change places.", "The Born charges, as means over directions and each element's atoms, are 2.49 for Ca, 2.97 for Zn, 7.38 for W and −2.55 for O. A line's dipole needn't follow from the mean Born charges, since their principal values run from −4.20 to −1.63 for O."]}, "run_times": {"this_property": ["r²SCAN DFPT Γ-point phonons, permittivity and Born charges with their ground state (10 atoms, 72 k-points, further k-points of its own for the field's response): 26 s on 16 vCPUs (Intel Xeon).", "r²SCAN DFPT Γ-point phonons with their ground state (10 atoms, 300 k-points): 41 s on 16 vCPUs (Intel Xeon).", "Together these used 18 vCPU-minutes."]}}